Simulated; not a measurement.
{"property": "capture of carriers at a defect's level", "host": "rock-salt MgO", "formula": "MgO", "space_group": "Fm-3m", "defect": "P on a site of O", "symbol": "P_O", "level": "(+1/0)", "series": ["Capture at the levels of P_O in rock-salt MgO", "Capture at the (+1/0) level of P_O in rock-salt MgO, alone and with a neighbouring defect", "Capture at the (+1/0) level of defects on a site of O in rock-salt MgO", "Capture at the (+1/0) level of P on an anion's site, in several hosts"], "method": "Every value is calculated by DFT, and not measured, in our plane-wave PAW DFT code. Each is under its method's name: the screened hybrid HSE06; DD-r²SCAN, which is r²SCAN with a share of 1/ε∞ = 0.333 of unscreened exact exchange; the middle-range hybrid HISS; or plain r²SCAN, whose gap is too narrow. The cell has 160 sites, on r²SCAN's lattice, with one mean-value k-point and smooth cutoffs centred on 510 eV (HSE06 and HISS) and 540 eV (DD-r²SCAN and r²SCAN). Each charge's start came from a search of many sites, shapes and spins in r²SCAN and HSE06. HSE06 relaxed those starts. To find two states that a downhill path joins, one charge's structure is then given the other charge and relaxed. Each method relaxed both states at those spins, and followed each along the line through the minima, with closed shells kept unpolarised. Lower electronic states were searched for at both minima's structures, and not at the other points. The points take a looser SCF tolerance than the default, which moved a test's energy by under 0.2 meV. Where the carrier leaves its orbital on the defect, the difference of the two curves is extended as a straight line. Levels have Kumagai and Oba's correction (Phys. Rev. B 89, 195205), and count from that method's own band edges. The ions beyond the cell are added, as a second vibration that a point charge displaces, to the relaxation energies, Huang–Rhys factors, light, barriers and cross-sections. Cross-sections follow Alkauskas, Yan and Van de Walle (Phys. Rev. B 90, 075202), on each method's anharmonic curves. All take HSE06's electron–phonon coupling with the bands within 26 meV of the edge, uncorrected for the cell's charge, and a point charge's Sommerfeld factor at HSE06's harmonic mean mass. That analysis is by our own code. There is no spin–orbit coupling, dispersion term, vibrational entropy or narrowing of the gap by vibrations.", "lab_check": {"result": "This kind missed most of the marks that were set before it was compared with measurements. Only its levels passed. The figures are HSE06's, mostly for Si, Ge and GaN, and no gate oxide or silicon nitride was checked.", "levels": "Passed in HSE06 and DD-r²SCAN, and missed in the other two. 55 of 57 were found, and missed by 0.13 eV on average (10% of the gap), and by up to 0.67. DD-r²SCAN's missed by 0.13, HISS's by 0.18 and r²SCAN's by 0.28. Differences within a host missed by 0.14 eV, which is 90% of their mean size, though those over 0.2 eV had the right sign in 93% of pairs. The only three in oxides (Ga₂O₃ and ZnO) were all about 0.4 eV too shallow (34 to 71% of their depth). HSE06's gaps of GaN and AlN are 8% too narrow, and the other hybrids' 5 to 16% too wide. Oxides' gaps may be further off.", "relaxation_energies": "Missed. 20 were too large by 0.17 eV on average (53% of the measured mean), as an offset and not a factor, and the other hybrids' were larger still. In GaN about 0.07 eV of that comes from how the measured ones are defined. Changes within a host were good to 28%, and those over 0.1 eV had the right sign in 96% of pairs. Ten phonon energies were 37% too low, largely as they leave out the ions beyond the cell.", "light": "Missed. All 16 energies were too low, by 0.45 eV on average (17%; DD-r²SCAN's missed by 12% and HISS's by 11%) and by up to 1.3 in ZnO, though changes over 0.2 eV within a host all had the right sign. Ten widths in GaN were within 11% on average, but their order was unreliable.", "cross_sections": "Missed badly. 30 of 44 got a value. The 16 that release under three times their relaxation energy were off by a median factor of 10, and by up to 10⁵. The other 14 were off by a median factor of about 6,000, and by up to 10¹⁰ or more, nearly all too low, as were all 7 at attractive centres.", "barriers": "Missed. The cross-sections' own had a value for only 11, which missed by 0.02 eV on average, or as much as their size. Of the 16 classical barriers on the curves, 8 were under 0.1 eV, and the rest were 0.12 to 2.3 eV. So a high barrier or a small cross-section here doesn't show that the real capture is slow."}, "known_error": "A random sample, of 69 levels of 25 defects, was repeated in HSE06 in a cell about twice as large, at one k-point. In gaps over 2 eV the levels moved by 0.3% of the gap on average, the relaxation energies by 1.5% of their mean and the barriers by 5% of theirs. In narrower gaps those were 1.3%, 7% and 27%, the last mostly in a few cases. Cross-sections typically moved under twofold, but at worst by over 10⁵ (in Ge). By the later, fuller set of those repeats, about one in nine distances between the minima, and one in seven Huang–Rhys factors, moved by 10% or more. Searching 26 crossings in all coordinates changed their barriers by about 20% of their mean, and lowered 5 by over 0.1 eV. In a small cell, VASP's HSE06 repeated 172 sums of the two relaxation energies to 0.3% of their mean in the wider gaps, and to 0.5% in the narrower. In one more it ended in another electronic state, and was 55% higher. A barrier that rests on an extended curve is rough. Searching 47 defects again, with three times the random moves, found a state that was over 0.1 eV lower at 5 of their 154 stable charges (3%), all in oxides.", "definitions": "Q is the mass-weighted distance along the straight line from the higher charge's minimum (x = 0) to the lower's (x = 1). A charge's relaxation energy is its energy at the other's structure above its own minimum. Its phonon energy is from the cell's curvature along Q about that minimum, and its Huang–Rhys factor counts the phonons in its relaxation. A barrier on the curves is the least classical energy at which the two states meet, with the carrier at its band's edge. Tunnelling or a crossing off the line can make a real activation energy far lower, and a repulsive centre's field adds to it. Marcus's is (released − λ)²/4λ, for the mean relaxation energy λ, where the two are within twofold. A capture is inverted if it releases more than the final charge's relaxation energy. Light's energies are vertical ones, between the level and that band's edge. They're given where they lie in the gap and both charges keep the carrier on the defect, and don't show that it glows. A width is at half height, for a Gaussian. It takes one vibration along the line for all those in the cell, and so is narrower than they would give wherever soft and stiff ones both take part. A cross-section is for direct capture by many phonons alone, into one final structure, and is the coefficient over √(3kT/m), with the density-of-states mass. It leaves out capture through excited or hydrogen-like states, other vibrations, Auger capture and light, so a real one can be far larger. The carrier is taken to be in its band, though many oxides trap holes by themselves. A host's atom between the sites, with an empty site beside it, has sometimes just swung aside by about 1 Å, with its bonds whole. A small v is a vacancy.", "notes_with_values_in_HSE06_unless_they_name_another_method": ["Some of these results are doubtful; see the notes after them."], "band_gap_eV": {"HSE06": 6.54, "DD-r²SCAN": 8.62, "HISS": 7.81, "r²SCAN": 5.69}, "level_above_valence_band_eV": {"HSE06": 2.15, "DD-r²SCAN": 3.18, "HISS": 2.7, "r²SCAN": 1.49}, "distance_between_the_minima_u½Å": {"HSE06": 1.49, "DD-r²SCAN": 1.52, "HISS": 1.53, "r²SCAN": 1.43}, "longest_move_of_an_atom_Å": {"HSE06": 0.12, "DD-r²SCAN": 0.13, "HISS": 0.13, "r²SCAN": 0.12}, "part_of_each_relaxation_energy_from_ions_beyond_the_cell_eV": 0.42, "states": [{"charge": 1, "net_spin_μB": 2, "structure_in_HSE06": "One P lies on a 6-fold site of O, with 6 Mg at 2.35 Å and 6 O at 2.96 Å. Only an atom's twelve nearest neighbours are counted, and others may be as near as the last.", "relaxation_energy_eV": {"HSE06": 1.03, "DD-r²SCAN": 1.11, "HISS": 1.12, "r²SCAN": 0.95}, "phonon_energy_meV": {"HSE06": 49, "DD-r²SCAN": 51, "HISS": 51, "r²SCAN": 48}, "Huang_Rhys_factor": {"HSE06": 17.0, "DD-r²SCAN": 18.0, "HISS": 19.0, "r²SCAN": 16.0}}, {"charge": 0, "net_spin_μB": 1, "structure_in_HSE06": "One P lies on a 6-fold site of O, with 6 Mg at 2.31 Å.", "relaxation_energy_eV": {"HSE06": 1.08, "DD-r²SCAN": 1.16, "HISS": 1.17, "r²SCAN": 1.02}, "phonon_energy_meV": {"HSE06": 50, "DD-r²SCAN": 52, "HISS": 52, "r²SCAN": 50}, "Huang_Rhys_factor": {"HSE06": 18.0, "DD-r²SCAN": 19.0, "HISS": 19.0, "r²SCAN": 17.0}}], "electron_capture": {"reaction": "P_O(+1) + e⁻ → P_O(0)", "centre": "attractive", "energy_released_eV": {"HSE06": 4.39, "DD-r²SCAN": 5.45, "HISS": 5.11, "r²SCAN": 4.2}, "barrier_rests_on_an_extended_curve_in": "HSE06, DD-r²SCAN, HISS and r²SCAN", "barrier_on_the_curves_eV": {"HSE06": "over 2.5", "DD-r²SCAN": "over 2.5", "HISS": "over 2.5", "r²SCAN": 2.47}, "Marcus's_barrier_eV": {"HSE06": "over 2.5", "DD-r²SCAN": "over 2.5", "HISS": "over 2.5", "r²SCAN": "over 2.5"}, "emitted_light_eV": {"HSE06": 3.3, "DD-r²SCAN": 4.29, "HISS": 3.94, "r²SCAN": 3.18}, "absorbed_light_that_frees_the_carrier_eV": {"HSE06": 5.41, "DD-r²SCAN": 6.56, "HISS": 6.23, "r²SCAN": 5.15}, "doubts_on_the_cross_section": "In HSE06 the capture releases over three times its relaxation energy, where one vibration gives far too little, and other routes usually take over. The coupling along the line is very weak, as it is where symmetry forbids it, so other vibrations, or a band just past the edge, may carry the capture. The coupling is that of one of several orbitals of nearly the same energy, so the carrier's own may differ. An attractive centre often captures much faster through its hydrogen-like states.", "direct_multiphonon_cross_section_at_300_K_cm²": {"HSE06": "under 1e-24", "DD-r²SCAN": "under 1e-24", "HISS": "under 1e-24", "r²SCAN": "under 1e-24"}, "in_HSE06": {"coupling_eV_per_u½Å": 0.0002, "coupling_taken_at": "P_O(0)", "Sommerfeld_factor_at_300_K": 9.9}}, "hole_capture": {"reaction": "P_O(0) + h⁺ → P_O(+1)", "centre": "neutral", "energy_released_eV": {"HSE06": 2.15, "DD-r²SCAN": 3.18, "HISS": 2.7, "r²SCAN": 1.49}, "barrier_rests_on_an_extended_curve_in": "HSE06, DD-r²SCAN, HISS and r²SCAN", "barrier_on_the_curves_eV": {"HSE06": 0.36, "DD-r²SCAN": 0.99, "HISS": 0.57, "r²SCAN": 0.09}, "Marcus's_barrier_eV": {"HSE06": 0.29, "DD-r²SCAN": 0.92, "HISS": 0.53, "r²SCAN": 0.07}, "emitted_light_eV": {"HSE06": 1.13, "DD-r²SCAN": 2.07, "HISS": 1.58, "r²SCAN": 0.54}, "its_width_at_0_K_eV": {"HSE06": 0.58}, "absorbed_light_that_frees_the_carrier_eV": {"HSE06": 3.24, "DD-r²SCAN": 4.34, "HISS": 3.87, "r²SCAN": 2.51}, "doubts_on_the_cross_section": "The coupling is that of one of several orbitals of nearly the same energy, so the carrier's own may differ.", "direct_multiphonon_cross_section_at_300_K_cm²": {"HSE06": 6.5e-19, "DD-r²SCAN": 4.2e-23, "HISS": 2.1e-20, "r²SCAN": 4e-17}, "its_range_among_the_hybrids_in_decades": 4.2, "in_HSE06": {"coupling_eV_per_u½Å": 0.029, "coupling_taken_at": "P_O(0)", "Sommerfeld_factor_at_300_K": 1.0, "coefficient_at_300_K_cm³_per_s": 5.1e-12, "cross_section_cm²": {"150 K": 4.2e-19, "450 K": 1.4e-18}, "its_activation_energy_near_300_K_eV": 0.04}}, "agreement_between_methods": {"the_level_lies": {"in the gap's lower half": "HSE06, DD-r²SCAN, HISS and r²SCAN"}, "the_lower_barrier_on_the_curves_is": {"the hole's": "HSE06, DD-r²SCAN, HISS and r²SCAN"}, "the_electron's_capture_is": {"inverted": "HSE06, DD-r²SCAN, HISS and r²SCAN"}, "the_hole's_capture_is": {"inverted": "HSE06, DD-r²SCAN, HISS and r²SCAN"}, "range_of_λ_among_the_hybrids_as_percent_of_its_mean": 8}, "atoms_in_HSE06": {"orbital_that_takes_the_carrier": "By Löwdin's projections at x = 0.5 and one k-point, which can make like atoms differ, it has 68% on P1 (mostly p), 6% on O1 (mostly p) and 6% on O2 (mostly p), and 1% on the half of the atoms that is furthest from the defect.", "bonds_and_near_distances_that_change_most_Å_from_+1_to_0": ["O2–Mg9 2.141 → 2.059", "Mg8–O1 2.141 → 2.059", "Mg10–O2 2.142 → 2.060", "Mg7–O1 2.142 → 2.060", "Mg3–O5 2.119 → 2.182", "O6–Mg4 2.119 → 2.182"], "columns": "atom | place at x = 0, in Å from the defect's middle | move to x = 1, in Å | moments at x = 0 and 1, in μB | Bader charges likewise", "nearest_atoms": ["P1 | 0.00 0.00 0.00 | 0.00 0.00 0.00 | 1.05 0.54 | -1.09 -1.67", "Mg1 | 0.04 0.04 2.35 | 0.00 0.00 -0.04 | 0.05 0.03 | 1.72 1.71", "Mg2 | -0.04 -0.04 -2.35 | 0.00 0.00 0.04 | 0.05 0.03 | 1.72 1.71", "Mg3 | -2.35 -0.04 -0.05 | 0.04 0.09 0.00 | 0.05 0.03 | 1.72 1.71", "Mg4 | 2.35 0.04 0.05 | -0.04 -0.09 0.00 | 0.05 0.03 | 1.72 1.71", "Mg5 | 0.04 2.35 0.04 | -0.09 -0.04 0.00 | 0.05 0.03 | 1.72 1.71", "Mg6 | -0.04 -2.35 -0.04 | 0.09 0.04 0.00 | 0.05 0.03 | 1.72 1.71", "O1 | -2.09 2.09 0.00 | -0.09 0.09 0.00 | 0.07 0.00 | -1.70 -1.74", "O2 | 2.09 -2.09 0.00 | 0.09 -0.09 0.00 | 0.07 0.00 | -1.70 -1.74", "O3 | 0.00 -2.10 2.09 | 0.01 -0.04 0.04 | 0.07 0.04 | -1.70 -1.72", "O4 | 0.00 2.09 -2.09 | -0.01 0.04 -0.04 | 0.07 0.04 | -1.70 -1.72", "O5 | -2.15 -2.15 -0.01 | 0.02 0.02 0.00 | 0.02 0.04 | -1.73 -1.72", "O6 | 2.15 2.15 0.01 | -0.02 -0.02 0.00 | 0.02 0.04 | -1.73 -1.72", "Mg7 | -4.23 2.12 -0.01 | -0.01 0.02 0.00 | 0.00 0.00 | 1.74 1.74", "Mg8 | -2.12 4.23 0.00 | -0.02 0.00 0.00 | 0.00 0.00 | 1.74 1.74", "Mg9 | 2.12 -4.23 0.00 | 0.02 -0.01 0.00 | 0.00 0.00 | 1.74 1.74", "Mg10 | 4.23 -2.12 0.01 | 0.01 -0.02 0.00 | 0.00 0.00 | 1.74 1.74"]}, "curves_in_HSE06": {"columns": "x | Q in u½Å | the cell's energy in eV above its own minimum, of P_O(+1) | of P_O(0). Brackets mark a point that the curve leaves out, as one charge's electrons are changing their state there or before it, and a dash one that wasn't obtained.", "points": ["-2.01 | -3.00 | 2.600 | –", "-1.48 | -2.20 | 1.401 | –", "-0.97 | -1.45 | 0.602 | –", "-0.47 | -0.71 | 0.143 | (1.293)", "0.00 | 0.00 | 0.000 | (0.662)", "0.25 | 0.37 | 0.039 | 0.374", "0.50 | 0.75 | 0.154 | 0.166", "0.75 | 1.12 | 0.345 | 0.042", "1.00 | 1.49 | 0.608 | 0.000", "1.46 | 2.17 | (1.129) | 0.142", "1.94 | 2.89 | – | 0.606", "2.42 | 3.61 | – | 1.406", "2.92 | 4.35 | – | 2.606"]}, "repeats": {"HSE06_in_78_sites_at_one_k_point": {"note": "A relaxation energy is a rough one, from an extended curve.", "level_above_valence_band_eV": 2.16, "distance_u½Å": 1.36, "relaxation_energies_eV": [1.05, 1.09]}, "HSE06_in_350_sites_at_one_k_point": {"level_above_valence_band_eV": 2.16, "distance_u½Å": 1.6, "relaxation_energies_eV": [1.02, 1.08], "cross_sections_at_300_K_cm²": {"electron": "under 1e-24", "hole": 3.1e-18}}}, "host_crystal": {"primitive_cell_Å": ["2.1019 -2.1019 0.0000", "-2.1019 0.0000 -2.1019", "2.1019 2.1019 0.0000"], "supercell_matrix": [[1, 4, 5], [-1, -2, 3], [3, -2, -1]], "nearest_image_Å": 12.6, "means_over_directions_in_r²SCAN": {"optical_permittivity": 3.01, "static_permittivity": 9.8, "mean_longitudinal_optical_phonon_meV": 89}, "masses_of_one_band_and_valley_in_HSE06": {"electron": {"density_of_states": 0.36, "harmonic_mean": 0.36}, "hole": {"density_of_states": 2.3, "harmonic_mean": 0.86}}}, "notes_on_the_results": {"notes_with_values_in_HSE06_unless_they_name_another_method": ["In HSE06, DD-r²SCAN, HISS and r²SCAN the carrier changes its orbital on the defect between the minima. The curves keep to one orbital, so barriers beyond that change are less sure."]}, "run_times": ["HSE06 relaxation and search for lower electronic states in our DFT code, 3 runs (160 atoms): 20 to 32 s each on one H200.", "HSE06 in our DFT code: both charges' relaxations, the points of both curves, and the searches for lower electronic states, 3 runs (78 to 350 atoms): 100 to 925 s each on one H200.", "HSE06 relaxation of the perfect supercell, and band edges in the primitive cell, in our DFT code (160 atoms): 14 s on one H200.", "HSE06 electron–phonon couplings with the band edges in our DFT code, 2 runs (160 to 350 atoms): 157 to 661 s each on one H200.", "DD-r²SCAN in our DFT code: both charges' relaxations, the points of both curves, and the searches for lower electronic states (160 atoms): 388 s on one H200.", "DD-r²SCAN relaxation of the perfect supercell, and band edges in the primitive cell, in our DFT code (160 atoms): 20 s on one H200.", "HISS in our DFT code: both charges' relaxations, the points of both curves, and the searches for lower electronic states (160 atoms): 314 s on one H200.", "HISS relaxation of the perfect supercell, and band edges in the primitive cell, in our DFT code (160 atoms): 35 s on one H200.", "r²SCAN in our DFT code: both charges' relaxations, the points of both curves, and the searches for lower electronic states (160 atoms): 921 s on 32 vCPUs (AMD EPYC).", "r²SCAN relaxation of the perfect supercell, and band edges in the primitive cell, in our DFT code (160 atoms): 13 s on 32 vCPUs (AMD EPYC).", "HSE06 relaxation of the perfect supercell, and band edges in the primitive cell, in our DFT code, 2 runs (78 to 350 atoms): 12 to 18 s each on one H100."]}